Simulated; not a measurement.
{"film": "Rh", "face": "Rh(211)", "precursor": "Rh(acac)3", "co_reactants": ["Si2H6"], "abbreviations": {"Hacac": "acetylacetone (enol), C5H8O2", "acac": "acetylacetonate, C5H7O2"}, "about": "A calculated cycle of thermal atomic layer deposition (ALD), in growth on one face of the film itself, so it says nothing of nucleation on another material. Its values are calculated, and use a measurement only where they say so. The precursor and the process may never have been tried, and volatility wasn't calculated. * marks an adsorbed species, (g) a gas and (s) a solid. Formulas show which atoms are joined, and no multiple bonds.", "caveat": "In rev-vdW-DF2's tests of this slab with Cl, CO and an adatom, a finer k-mesh than the energies' moved an energy of adsorption by up to 0.02 eV (1.3%), a wider cell (where the site was the same) by 0.006 eV (0.4%), and more held layers by 0.03 eV (1.7%), where the percentages are of those energies' mean size. The clean slab has no moment in rev-vdW-DF2, but r²SCAN+rVV10 has a magnetic state that is 2 meV an atom lower, which isn't used.", "series": ["Thermal ALD on Rh(211) with Si2H6, in which the metal's precursor changes", "Thermal ALD on Rh(211) from Rh(acac)3, in which the co-reactant changes", "Thermal ALD from Rh(acac)3 and Si2H6, in which the film or its face changes"], "conditions": "Rh(acac)3 at 10 Pa for 2 s, then Si2H6 at 100 Pa for 10 s, each followed by 5 s in vacuum.", "method": {"slab": "The slab was cut from the crystal at rev-vdW-DF2's lattice (a = 3.811 Å), and is 8.4 Å thick, with its lowest 50% of atoms held. It has (111) terraces three atoms wide, between (100) steps.", "dft": "Plane-wave PAW DFT in our DFT code. Each adsorbed fragment and each step was calculated alone on a slab about 11 to 14 Å wide. Learned potentials proposed poses and paths, and rev-vdW-DF2 gave the structures and the adsorbates' harmonic vibrations. r²SCAN+rVV10, optB88-vdW and RPBE are single points on those. optB88-vdW is close kin to rev-vdW-DF2, so their agreement shows little. RPBE has no dispersion, and can leave a molecule unbound on those structures, which acts as a false barrier to its landing, so its kinetics means little for bulky precursors. r²SCAN+rVV10 would make this slab a magnet, so for states with a moment it ran without spin, and rev-vdW-DF2's change with spin was added. ", "network": "The steps were listed by rule: the loss of each ligand, the scissions of small fragments, chosen transfers of H and of ligands, and the ways to volatile products. A step outside that list may be faster. A metal complex or silane that any of our cycles doses is taken only in the pose in which it lands, even where a step makes it on the face. Some have a form that is lower by 0.2 to about 2 eV, so such a step can be far too slow. A larger ligand breaks down only by the one or two routes that a rough search with the learned potential PET-MAD found easiest, and takes H in one order. That choice matters: for one Ru precursor, adding other cycles' carbon fragments cut the growth 7 to 600 times, and the precursor's own deposition thousands of times.", "rates": "Harmonic transition-state theory, on the adsorbates' own modes less a saddle's lowest, with those under 50 cm⁻¹ raised to that, and ideal gases with their full entropy. There's no tunnelling, and equivalent paths count once. Diffusion and a molecule's landing in its adsorbed state are assumed to have no barrier. An atom joins or leaves a solid, with no barrier, as a bare adatom. On a flat face a lone one usually lies well above the solid, so the last ligand may leave more easily at a real step or island. A metal atom can also do so with one of the face's O, as at a kink, and in a further run with one halogen. Either can give etching, which may or may not be real. Where DFT's layers of a compound film's own elements, or of Al or Zn, gather into islands, atoms also pass straight between those and the solids, which can speed etching as well as growth, though a step's values are a lone adatom's. Other atoms first have to leave theirs.", "simulation": "Our own mean-field rate equations, with 15 sites a nm² and nothing fitted to measurements, ran from the clean face for up to 100 cycles. Residues can go on building up for thousands, so even a growth that isn't marked as still changing may later fall, or stop. By-products never return, one with a metal, Si or B but no C or H leaves no faster than its vapour pressure in that functional allows (where it isn't also a reactant, and the calculated solids and 100 Pa of O2 can make it up; RPBE's is often many powers of ten above the others', and can give false etching), and the face keeps its structure. In a cycle, residues stay on top and block the face, and a solid that their chemical potentials favour is only noted. The precursor was also run by itself, on the steps that all its cycles on this face share, and once more with its metal's carbides, nitrides, oxides and phosphides free to grow and one atomic layer of the film within reach. Any carbon of its own can also become graphite, with no barrier, in a third such run, and in no other. In those three its own O, and its N except on a nitride, are crowded as its other fragments are. No other solid has a surface of its own, so the model can miss the growth of an oxide that ends a real window. The cycles ended sooner only where they repeated exactly, or were very slow to integrate. Any others are marked as still changing if their deposit varied by over 5% plus 0.005 atoms a nm² in the last 30, unless they swing. A swing's mean can depend on the time steps. Si or B that nothing takes up stays adsorbed, so its dose limits itself by assumption. Bare foreign adatoms that are under 1e-20 a site name no solid, unless the face also holds islands of them, or bare carbon chains.", "crowding": "A fragment's binding weakens as in DFT's layers of it, or of one with the same two or more atoms other than H, and steeply beyond the densest, which a small cell can make too sharp for a large ligand. Any other, and NH3, is raised by the layer's spreading pressure times its van der Waals footprint, and if it's volatile by at most its binding. Any attraction in DFT's layers is left out, unless single atoms gather into islands. A gas with a calculated vapour pressure counts as volatile above 1e-4 Pa, a sharp switch that can itself start or stop the growth. Only this cycle's own layers lend their curves, so another cycle on this face may crowd the same fragment differently. A molecule that may lie on top of the layer takes almost no room, so one that evaporates slowly can pile up past a layer. A metal complex's saddle is raised as its reactants are, and any other by the mean of its two sides. There are no hydrogen bonds between unlike species, so NH3 and H2O are hindered too much. In 5678 of our rev-vdW-DF2 calculations of a fragment or a saddle in a layer of another, made after this rule was chosen, the mean rise was 0.52 eV, and 0.80 eV by this rule, whose mean error was 0.50 eV (77% of the rises' mean size). 40% of those layers were of O, CO, Cl or F, and 75% on pure metals. A full layer can jam, since a step's products need their whole size in it, which can give a false lack of growth. Growth can be very sensitive to those sizes: making one residue 7% smaller cut one cycle's a hundredfold, and giving fragments that differ only in H their own sizes, in place of one, moved some onsets by over 200 K, in several functionals alike. The model also assumes that H crowds only H, that bare metal atoms crowd only each other, that a co-reactant's own O, N, halogen, Si, B, Al or Zn species crowd only each other (but for O beside a halide or oxide precursor), and that all the rest crowd each other. In DFT's layers those groups do crowd each other. The assumption stands in for a real layer's defects and for reactions on top of it, so the groups' amounts can add up to more than a real face holds. One further run has a single group. Where a layer was calculated in two cells, and its lone fragment binds more strongly in the wider one than in the narrower, that gain is left out, as is any smaller repulsion."}, "checks_against_measurements": ["This model missed our pass mark against published processes (70% of each outcome right, and temperatures within 50 K, better than guessing their median and 75% in order). So did an earlier version, whose cases guided its changes. It ran at its own doses, on flat faces, and is fitted to no case, but wasn't built blind to any. Growth counted, self-limited or not, at any temperature that the paper tried, unless one foreign solid stayed favoured. The figures are rev-vdW-DF2's. Its new cases are too few for a pass. Of 6 processes that grew the metal, it grew it in 3, but all of those are just old cases with one more dose. In 6 that grew an oxide or a nitride, it grew no metal, but nothing else either. For 7 precursors, its temperatures of decomposition were a mean 219 K from the published ones (42% of the absolute temperature; +162 K with its sign), or 120 K (23%; +40 K) if their carbon can become graphite, against 85 K for guessing their median. Many of the published ones are only upper bounds, and one is disputed. On the old cases, which are no test of the changes, it grew the metal in 19 of the 24 that did (RPBE in 4, and rev-vdW-DF2 in 2 if every adsorbate crowds every other), and wrongly in 3 of the 11 that didn't. It was off by 78 K (16%; +58 K) in 18 lowest reported temperatures of growth, against 47 K for guessing, and by 267 K (50%; +255 K) in 8 of decomposition, or 126 K (24%; +37 K) with graphite, against 86 K. Temperatures outside 50 to 650 °C count as those ends, and without graphite 9 of the 15 precursors didn't decompose below 650 °C. Most of the processes that grew the metal burn the ligands of Ru, Rh or Ir, and none confirms the model's growth from a chloride, or of a silicide or an aluminide.", "Against the tabulated enthalpies of 26 whole reactions of 12 precursors (halides, carbonyls and RuO₄), for each molecule of precursor, the mean absolute error was 1.57 eV (47% of the mean size) in rev-vdW-DF2, 1.59 (47%) in r²SCAN+rVV10, 1.94 (57%) in optB88-vdW and 1.76 (52%) in RPBE. Every one was too far uphill in every method, so the methods' spread doesn't show this error. VASP repeated three of them in all but RPBE, and was a further 0.05 to 0.36 eV uphill (2% to 13% of the error). In rev-vdW-DF2, 93 differences between them of over 0.3 eV (5.1 on average) were 15% off, and 95% had the right sign. So rev-vdW-DF2 missed our pass mark (0.5 eV and 15%). For 3 that burn two precursors' ligands, the mean absolute error was 5.53 eV (8.9% of the mean size) in rev-vdW-DF2, 4.46 (7.1%) in r²SCAN+rVV10, 5.67 (9.1%) in optB88-vdW and 4.88 (7.8%) in RPBE. So rev-vdW-DF2 missed our pass mark (the same).", "Against 15 barriers of small molecules on Ru, Rh, Ir and NiAl, derived from measurements (three are those of functionals that match molecular beams, one of them RPBE), the mean absolute error was 0.41 eV (46% of the mean size) in rev-vdW-DF2, 0.50 (55%) in r²SCAN+rVV10, 0.35 (39%) in optB88-vdW and 0.16 (18%) in RPBE. On average rev-vdW-DF2 put the 7 from the gas 0.56 eV (77%) too low, the 5 splittings on the surface 0.29 eV (31%) too low and the 3 recombinations 0.28 eV (22%) too high. In rev-vdW-DF2, 29 differences between them of over 0.2 eV (0.87 on average) were 58% off, and 86% had the right sign. So rev-vdW-DF2 missed our pass mark (0.2 eV and 25%, with differences under 50% off and 85% right in sign). RPBE met it. Trends between faces are barely tested. No measured case had a halogen, a precursor or a large ligand, or was on Mo or a silicide.", "Against 9 binding energies of H, O and small molecules on Ru, Rh and Ir, derived from measurements, the mean absolute error was 0.33 eV (29% of the mean size) in rev-vdW-DF2, 0.49 (43%) in r²SCAN+rVV10, 0.33 (29%) in optB88-vdW and 0.29 (25%) in RPBE. In rev-vdW-DF2, all of them were too strong. RPBE's error is mostly that of NH₃ and two alkanes, which it binds too weakly or not at all. In rev-vdW-DF2, 7 differences between them of over 0.2 eV (0.61 on average) were 25% off, and 100% had the right sign. So rev-vdW-DF2 missed our pass mark (0.2 eV and 25%, with differences under 50% off and 85% right in sign). Trends between faces are barely tested. No measured case had a halogen, a precursor or a large ligand, or was on Mo or a compound."], "this_network": {"fragments": 67, "steps": {"with a saddle": 89, "with no saddle on their lowest proposed path": 2, "with an estimated top": 2, "dropped, since a fragment of theirs falls apart by itself": 4}, "layers": 14}, "how_steps_are_given": "Each functional's list is the reaction energy and the barrier (electronic, in eV), and log10 of the rate constant per second at 200, 300 and 400 °C. All are for the bare face, and count from reactants that lie apart, so crowding changes them. A rate is the constant times each reactant's coverage, and a landing's is for one site at its dose's pressure. The bonds and the prefactor are rev-vdW-DF2's, and the prefactor goes with the electronic barrier at 300 °C. The lists of fastest steps rank only scissions, chosen transfers and desorption, and not additions or most other reverse steps, which may be faster.", "cycle": {"simulation": "rev-vdW-DF2's at 400 °C", "outcome": "no growth of Rh, with solid Rh3Si4 favoured", "route": "A closed route for one unit of film, which doesn't run at any useful rate. It's pieced together from the commonest steps in any of that simulation's cycles, with a preference for taking up a co-reactant and for ordinary by-products.", "net": {"reaction": "Rh(acac)3(g) + 15/16 Si2H6(g) → Rh(s) + 15/8 SiH3OC(CH3)(CHC(CH3)(O))(g) + 9/8 CHCOH(g) + 1.406 C2H4(g) + 9/16 CO2(g)", "electronic energy, and free energy at 200, 300 and 400 °C with each gas at 1 bar, in eV": {"rev-vdW-DF2": [3.44, 0.66, 0.12, -0.4], "r²SCAN+rVV10": [3.9, 1.12, 0.59, 0.06], "optB88-vdW": [3.54, 0.75, 0.22, -0.3], "RPBE": [2.76, -0.02, -0.55, -1.08]}, "agreement": "The functionals disagree on the sign at 300 °C, where they differ by up to 1.14 eV, or 308% of its mean size.", "by_other_methods": {"about": "Enthalpy at 298 K, partly from measurement. The gases and the solid's free atoms are in each method, in Gaussians, with rev-vdW-DF2's vibrations. The atoms condense by their elements' measured enthalpies of sublimation (CRC Handbook, 2000), and a compound forms from its elements in rev-vdW-DF2. It has no spin–orbit coupling, whose lowering of a heavy atom would put deposition further downhill. No rate or simulation uses it. Against the tabulated enthalpies of 12 reductions of gaseous halides and oxides by H₂, the mean absolute error was 0.46 eV (20% of the mean size) in ωB97M-V, 0.55 (23%) in ωB97M(2) and 0.35 (15%) in CCSD(T). So ωB97M-V missed our pass mark (0.5 eV and 15%). On the 26 reactions by which the slabs' methods were checked, the mean absolute error was 0.72 eV (21% of the mean size) in ωB97M-V, 0.85 (25%) in ωB97M(2) and 0.32 (9.4%) in CCSD(T). On the 3 that burn ligands, the mean absolute error was 1.68 eV (2.7% of the mean size) in ωB97M-V, 1.68 (2.7%) in ωB97M(2) and 0.32 (2.1%) in CCSD(T) (on the 1 that gave a value). No scored case had Rh or Ir.", "enthalpy_at_25_°C_eV": {"ωB97M-V": 2.3, "ωB97M(2)": 2.85}}}, "doses": [{"dose": "Rh(acac)3", "sum": "Rh(acac)3(g) + 15/8 Si* → Rh(s) + 15/8 SiH3OC(CH3)(CHC(CH3)(O))(g) + 9/8 CHCOH(g) + 9/16 CO2(g) + 1.406 C2*", "steps": [{"step": "Rh(acac)3(g) → Rh(acac)3*", "rev-vdW-DF2": [-2.83, 0.0, 3.6, 3.6, 3.5], "r²SCAN+rVV10": [-3.49, 0.0, 3.6, 3.6, 3.5], "optB88-vdW": [-2.98, 0.0, 3.6, 3.6, 3.5], "RPBE": [0.02, 0.02, -4.7, -4.6, -4.5]}, {"step": "Rh(acac)3* → Rh(CH3C(O)CHC(CH2)O)(acac)2* + H*", "rev-vdW-DF2": [-1.73, 0.41, 9.2, 9.6, 9.9], "r²SCAN+rVV10": [-2.12, 0.23, 11.2, 11.3, 11.3], "optB88-vdW": [-1.65, 0.62, 7.0, 7.8, 8.3], "RPBE": [-0.1, 1.32, -0.4, 1.7, 3.2], "bonds_at_the_saddle": "C–H 1.44 Å", "log10_prefactor": 13.2}, {"step": "Rh(CH3C(O)CHC(CH2)O)(acac)2* → Rh(acac)2* + CH3C(O)CHC(CH2)O*", "rev-vdW-DF2": [-0.88, 0.84, 6.5, 8.0, 9.0], "r²SCAN+rVV10": [-0.84, 1.09, 3.7, 5.7, 7.1], "optB88-vdW": [-0.67, 0.81, 6.7, 8.2, 9.2], "RPBE": [-1.24, 0.36, 11.6, 12.2, 12.6], "bonds_at_the_saddle": "Rh–O 2.71 Å", "log10_prefactor": 15.3}, {"step": "Rh(acac)2* → Rh(acac)* + acac*", "rev-vdW-DF2": [-0.3, 0.53, 7.8, 8.8, 9.5], "r²SCAN+rVV10": [-0.34, 0.5, 8.2, 9.1, 9.8], "optB88-vdW": [-0.27, 0.45, 8.8, 9.6, 10.2], "RPBE": [-0.4, 0.63, 6.8, 8.0, 8.8], "bonds_at_the_saddle": "Rh–O 3.05 Å", "log10_prefactor": 13.5}, {"step": "Rh(acac)* → Rh* + acac*", "times": "7/8", "rev-vdW-DF2": [0.02, 0.54, 7.6, 8.5, 9.2], "r²SCAN+rVV10": [0.03, 0.55, 7.5, 8.5, 9.1], "optB88-vdW": [0.01, 0.52, 7.8, 8.8, 9.4], "RPBE": [-0.06, 0.63, 6.6, 7.7, 8.5], "bonds_at_the_saddle": "Rh–O 2.38 Å", "log10_prefactor": 13.3}, {"step": "Rh(acac)* → Rh(CH3C(O)CHC(CH2)O)* + H*", "times": "1/8", "rev-vdW-DF2": [-0.56, 0.42, 9.5, 10.0, 10.4], "r²SCAN+rVV10": [-0.66, 0.42, 9.6, 10.1, 10.5], "optB88-vdW": [-0.5, 0.51, 8.6, 9.3, 9.8], "RPBE": [-0.29, 0.55, 8.2, 9.0, 9.5], "bonds_at_the_saddle": "C–H 1.44 Å", "log10_prefactor": 13.8}, {"step": "Rh(CH3C(O)CHC(CH2)O)* → Rh* + CH3C(O)CHC(CH2)O*", "times": "1/8", "rev-vdW-DF2": [0.36, 1.07, 2.0, 4.0, 5.3], "r²SCAN+rVV10": [0.38, 1.02, 2.5, 4.3, 5.7], "optB88-vdW": [0.37, 1.06, 2.1, 4.0, 5.4], "RPBE": [0.27, 1.01, 2.6, 4.5, 5.8], "bonds_at_the_saddle": "Rh–O 3.00 Å", "log10_prefactor": 13.3}, {"step": "CH3C(O)CHC(CH2)O* → CH2C(O)CHC(CH2)O* + H*", "times": "9/8", "rev-vdW-DF2": [-0.23, 0.53, 8.3, 9.0, 9.6], "r²SCAN+rVV10": [-0.37, 0.48, 8.8, 9.4, 9.9], "optB88-vdW": [-0.19, 0.59, 7.7, 8.5, 9.2], "RPBE": [0.18, 0.84, 5.0, 6.4, 7.3], "bonds_at_the_saddle": "C–H 1.42 Å", "log10_prefactor": 13.7}, {"step": "CH2C(O)CHC(CH2)O* → CH2C(O)CHC(CH)O* + H*", "times": "9/8", "rev-vdW-DF2": [-0.08, 0.58, 8.1, 9.0, 9.6], "r²SCAN+rVV10": [-0.18, 0.55, 8.4, 9.3, 9.8], "optB88-vdW": [0.03, 0.69, 6.9, 8.0, 8.8], "RPBE": [0.11, 0.78, 6.0, 7.3, 8.1], "bonds_at_the_saddle": "C–H 1.61 Å", "log10_prefactor": 14.1}, {"step": "CH2C(O)CHC(CH)O* → CH2C(O)CHC(C)O* + H*", "times": "9/8", "rev-vdW-DF2": [-0.25, 0.59, 8.3, 9.2, 9.8], "r²SCAN+rVV10": [-0.29, 0.62, 8.0, 9.0, 9.6], "optB88-vdW": [-0.18, 0.69, 7.2, 8.3, 9.1], "RPBE": [-0.32, 0.57, 8.6, 9.4, 10.0], "bonds_at_the_saddle": "C–H 1.46 Å", "log10_prefactor": 14.4}, {"step": "CH2C(O)CHC(C)O* → CHC(O)CHC(C)O* + H*", "times": "9/8", "rev-vdW-DF2": [0.17, 0.86, 5.3, 6.6, 7.6], "r²SCAN+rVV10": [0.09, 0.85, 5.4, 6.7, 7.7], "optB88-vdW": [0.29, 0.99, 4.0, 5.6, 6.7], "RPBE": [0.39, 1.09, 2.9, 4.7, 6.0], "bonds_at_the_saddle": "C–H 1.61 Å", "log10_prefactor": 14.2}, {"step": "CHC(O)CHC(C)O* → CC(O)CHC(C)O* + H*", "times": "9/8", "rev-vdW-DF2": [-0.59, 0.54, 9.0, 9.8, 10.4], "r²SCAN+rVV10": [-0.66, 0.52, 9.1, 9.9, 10.4], "optB88-vdW": [-0.49, 0.62, 8.1, 9.0, 9.7], "RPBE": [-0.63, 0.51, 9.3, 10.0, 10.6], "bonds_at_the_saddle": "C–H 1.53 Å", "log10_prefactor": 14.5}, {"step": "CC(O)CHC(C)O* → CHC(C)O* + CCO*", "times": "9/8", "rev-vdW-DF2": [0.15, 1.38, 0.2, 2.7, 4.5], "r²SCAN+rVV10": [0.2, 1.6, -2.2, 0.8, 2.8], "optB88-vdW": [0.11, 1.29, 1.1, 3.5, 5.1], "RPBE": [-0.28, 1.0, 4.3, 6.1, 7.3], "bonds_at_the_saddle": "C–C 1.95 Å", "log10_prefactor": 14.8}, {"step": "CHC(C)O* → CCO* + CH*", "times": "9/8", "rev-vdW-DF2": [-0.44, 0.91, 4.3, 5.9, 7.1], "r²SCAN+rVV10": [-0.55, 0.96, 3.8, 5.5, 6.7], "optB88-vdW": [-0.31, 1.03, 3.0, 4.9, 6.2], "RPBE": [-0.28, 1.11, 2.2, 4.2, 5.6], "bonds_at_the_saddle": "C–C 1.88 Å", "log10_prefactor": 13.9}, {"step": "CCO* → CO* + C*", "times": "9/8", "rev-vdW-DF2": [-0.96, 0.45, 8.7, 9.5, 10.1], "r²SCAN+rVV10": [-1.08, 0.47, 8.5, 9.4, 10.0], "optB88-vdW": [-0.93, 0.45, 8.7, 9.5, 10.1], "RPBE": [-1.0, 0.44, 8.8, 9.6, 10.2], "bonds_at_the_saddle": "C–C 1.90 Å", "log10_prefactor": 13.5}, {"step": "CO* → C* + O*", "times": "9/16", "rev-vdW-DF2": [0.45, 1.7, -5.8, -2.8, -0.6], "r²SCAN+rVV10": [0.34, 1.67, -5.5, -2.5, -0.4], "optB88-vdW": [0.59, 1.78, -6.7, -3.5, -1.2], "RPBE": [0.75, 2.07, -9.8, -6.0, -3.4], "bonds_at_the_saddle": "C–O 2.04 Å", "log10_prefactor": 12.2}, {"step": "CO* + O* → CO2*", "times": "9/16", "rev-vdW-DF2": [0.62, 1.23, -1.0, 1.3, 2.9], "r²SCAN+rVV10": [0.47, 1.14, -0.1, 2.0, 3.5], "optB88-vdW": [0.7, 1.29, -1.7, 0.7, 2.4], "RPBE": [1.05, 1.63, -5.2, -2.2, -0.1], "bonds_at_the_saddle": "C–O 1.89 Å", "log10_prefactor": 12.1}, {"step": "CO2* → CO2(g)", "times": "9/16", "rev-vdW-DF2": [0.69, 0.69, 9.2, 10.5, 11.4], "r²SCAN+rVV10": [1.05, 1.05, 5.5, 7.4, 8.7], "optB88-vdW": [0.61, 0.61, 10.0, 11.2, 11.9], "RPBE": [-0.37, 0.0, 13.0, 13.1, 13.1], "log10_prefactor": 16.6}, {"step": "CH* → C* + H*", "times": "9/8", "rev-vdW-DF2": [-0.16, 0.72, 6.8, 7.9, 8.7], "r²SCAN+rVV10": [-0.24, 0.72, 6.8, 7.9, 8.7], "optB88-vdW": [-0.09, 0.81, 5.8, 7.1, 8.0], "RPBE": [-0.11, 0.77, 6.2, 7.5, 8.3], "bonds_at_the_saddle": "C–H 1.37 Å", "log10_prefactor": 14.2}, {"step": "CCO* + H* → CCOH*", "times": "9/8", "rev-vdW-DF2": [0.13, 1.21, 0.1, 2.3, 3.9], "r²SCAN+rVV10": [0.17, 1.33, -1.1, 1.3, 3.0], "optB88-vdW": [0.14, 1.26, -0.4, 1.9, 3.5], "RPBE": [0.16, 1.39, -1.7, 0.8, 2.6], "bonds_at_the_saddle": "O–H 1.42 Å", "log10_prefactor": 13.0}, {"step": "CCOH* + H* → CHCOH*", "times": "9/8", "rev-vdW-DF2": [0.21, 0.57, 6.9, 8.0, 8.7], "r²SCAN+rVV10": [0.24, 0.61, 6.4, 7.6, 8.4], "optB88-vdW": [0.15, 0.58, 6.8, 7.9, 8.6], "RPBE": [0.29, 0.58, 6.7, 7.9, 8.6], "bonds_at_the_saddle": "C–H 1.57 Å", "log10_prefactor": 13.0}, {"step": "CHCOH* → CHCOH(g)", "times": "9/8", "rev-vdW-DF2": [3.81, 3.81, -21.6, -14.7, -9.8], "r²SCAN+rVV10": [4.22, 4.22, -26.0, -18.3, -12.9], "optB88-vdW": [3.66, 3.66, -20.0, -13.3, -8.7], "RPBE": [2.75, 2.75, -10.3, -5.3, -1.8], "log10_prefactor": 18.8}, {"step": "Si* + H* → SiH*", "times": "15/8", "rev-vdW-DF2": [0.36, 0.37, 8.8, 9.6, 10.2], "r²SCAN+rVV10": [0.36, 0.38, 8.8, 9.6, 10.2], "optB88-vdW": [0.33, 0.37, 9.2, 9.9, 10.4], "RPBE": [0.31, 0.34, 9.4, 10.1, 10.6], "bonds_at_the_saddle": "Si–H 2.02 Å", "log10_prefactor": 12.9}, {"step": "acac* + SiH* → SiHOC(CH3)(CHC(CH3)(O))*", "times": "15/8", "rev-vdW-DF2": [0.43, 0.75, 5.1, 6.5, 7.5], "r²SCAN+rVV10": [0.4, 0.89, 3.6, 5.2, 6.4], "optB88-vdW": [0.45, 0.7, 5.6, 6.9, 7.8], "RPBE": [0.77, 0.84, 4.1, 5.7, 6.8], "bonds_at_the_saddle": "O–Si 2.19 Å", "log10_prefactor": 13.1}, {"step": "SiHOC(CH3)(CHC(CH3)(O))* + 2 H* → SiH3OC(CH3)(CHC(CH3)(O))*, with no saddle by assumption", "times": "15/8", "note": "Many starts of SiH3OC(CH3)(CHC(CH3)(O))* fell apart as they relaxed on the learned potential PET-MAD, so the simulation lets it split and rejoin with no saddle, beside any path that has one. DFT didn't test that.", "reaction_energy_eV": {"rev-vdW-DF2": 2.51, "r²SCAN+rVV10": 2.96, "optB88-vdW": 2.2, "RPBE": 1.97}}, {"step": "SiH3OC(CH3)(CHC(CH3)(O))* → SiH3OC(CH3)(CHC(CH3)(O))(g)", "times": "15/8", "rev-vdW-DF2": [2.39, 2.39, -6.4, -2.1, 1.0], "r²SCAN+rVV10": [2.83, 2.83, -11.1, -5.9, -2.3], "optB88-vdW": [2.43, 2.43, -6.8, -2.4, 0.7], "RPBE": [0.66, 0.66, 12.0, 13.1, 13.1], "log10_prefactor": 19.0}, {"step": "2 C* → C2*", "times": "1.406", "rev-vdW-DF2": [0.57, 2.02, -8.1, -4.4, -1.8], "r²SCAN+rVV10": [0.72, 2.25, -10.6, -6.4, -3.5], "optB88-vdW": [0.42, 1.91, -7.0, -3.4, -1.0], "RPBE": [0.5, 1.9, -6.9, -3.4, -0.9], "bonds_at_the_saddle": "C–C 1.93 Å", "log10_prefactor": 13.3}, {"step": "Rh* → Rh(s)", "reaction_energy_eV": {"rev-vdW-DF2": -0.4, "r²SCAN+rVV10": -0.39, "optB88-vdW": -0.38, "RPBE": -0.34}}]}, {"dose": "Si2H6", "sum": "15/16 Si2H6(g) + 1.406 C2* → 1.406 C2H4(g) + 15/8 Si*", "steps": [{"step": "Si2H6(g) → 2 SiH* + 4 H*", "times": "15/16", "note": "No minimum was found for Si2H6*, whose pieces stand for it.", "rev-vdW-DF2": [-7.68, 0.0, 5.0, 5.0, 4.9], "r²SCAN+rVV10": [-8.7, 0.0, 5.0, 5.0, 4.9], "optB88-vdW": [-7.18, 0.0, 5.0, 5.0, 4.9], "RPBE": [-6.19, 0.0, 5.0, 5.0, 4.9]}, {"step": "SiH* → Si* + H*", "times": "15/8", "rev-vdW-DF2": [-0.36, 0.01, 13.0, 13.1, 13.1], "r²SCAN+rVV10": [-0.36, 0.01, 13.0, 13.1, 13.1], "optB88-vdW": [-0.33, 0.04, 13.0, 13.1, 13.1], "RPBE": [-0.31, 0.03, 13.0, 13.1, 13.1], "bonds_at_the_saddle": "Si–H 2.02 Å", "log10_prefactor": 13.2}, {"step": "C2* + H* → CHC*", "times": "1.406", "rev-vdW-DF2": [-0.39, 0.66, 6.0, 7.2, 8.1], "r²SCAN+rVV10": [-0.32, 0.73, 5.3, 6.6, 7.6], "optB88-vdW": [-0.44, 0.67, 5.9, 7.2, 8.0], "RPBE": [-0.48, 0.65, 6.1, 7.3, 8.2], "bonds_at_the_saddle": "C–H 1.56 Å", "log10_prefactor": 13.1}, {"step": "CHC* + H* → CH2C*", "times": "1.406", "rev-vdW-DF2": [0.51, 0.78, 4.5, 6.0, 7.0], "r²SCAN+rVV10": [0.59, 0.85, 3.8, 5.4, 6.5], "optB88-vdW": [0.46, 0.79, 4.4, 5.9, 7.0], "RPBE": [0.46, 0.77, 4.6, 6.1, 7.1], "bonds_at_the_saddle": "C–H 1.56 Å", "log10_prefactor": 12.8}, {"step": "CH2C* + H* → CH2CH*", "times": "1.406", "rev-vdW-DF2": [0.41, 0.71, 5.5, 6.8, 7.7], "r²SCAN+rVV10": [0.56, 0.75, 5.1, 6.4, 7.4], "optB88-vdW": [0.27, 0.75, 5.1, 6.4, 7.4], "RPBE": [0.1, 0.73, 5.2, 6.5, 7.5], "bonds_at_the_saddle": "C–H 1.49 Å", "log10_prefactor": 13.0}, {"step": "CH2CH* + H* → C2H4*", "times": "1.406", "rev-vdW-DF2": [0.0, 0.44, 8.1, 8.9, 9.5], "r²SCAN+rVV10": [0.04, 0.48, 7.6, 8.6, 9.2], "optB88-vdW": [-0.01, 0.46, 7.9, 8.8, 9.4], "RPBE": [-0.04, 0.44, 8.1, 9.0, 9.6], "bonds_at_the_saddle": "C–H 1.66 Å", "log10_prefactor": 12.8}, {"step": "C2H4* → C2H4(g)", "times": "1.406", "rev-vdW-DF2": [1.63, 1.63, -0.6, 2.3, 4.4], "r²SCAN+rVV10": [1.88, 1.88, -3.2, 0.2, 2.5], "optB88-vdW": [1.56, 1.56, 0.1, 2.9, 4.8], "RPBE": [0.93, 0.93, 6.9, 8.5, 9.6], "log10_prefactor": 16.6}]}]}, "competing_reactions": {"fastest_steps_of_each_reactant_and_ligand": {"Rh(acac)3*": [{"step": "Rh(acac)3* → Rh(CH3C(O)CHC(CH2)O)(acac)2* + H*", "values": "as above"}, {"step": "Rh(acac)3* → Rh(acac)2* + acac*", "note": "Its top is the highest of several saddles.", "rev-vdW-DF2": [-2.4, 1.03, 2.1, 3.8, 5.0], "r²SCAN+rVV10": [-2.65, 0.88, 3.7, 5.1, 6.2], "optB88-vdW": [-2.17, 1.08, 1.5, 3.4, 4.7], "RPBE": [-1.37, 2.02, -8.5, -5.0, -2.4], "log10_prefactor": 12.8}, {"step": "Rh(acac)3* + H* → Rh(acac)2* + Hacac*", "note": "Its top is the highest of several saddles.", "rev-vdW-DF2": [-2.14, -2.1, 0.5, 2.4], "r²SCAN+rVV10": [-2.31, 1.63, -3.2, -0.4, 1.6], "optB88-vdW": [-1.9, 1.59, -2.8, 0.0, 1.9], "RPBE": [-1.15, 2.12, -8.5, -4.8, -2.1], "log10_prefactor": 13.9}, {"step": "Rh(acac)3* → Rh(acac)3(g)", "rev-vdW-DF2": [2.83, 2.83, -9.1, -3.9, -0.2], "r²SCAN+rVV10": [3.49, 3.49, -16.1, -9.7, -5.2], "optB88-vdW": [2.98, 2.98, -10.8, -5.2, -1.4], "RPBE": [-0.02, 0.0, 13.0, 13.1, 13.1], "log10_prefactor": 21.0}], "acac*": [{"step": "acac* → CH3C(O)CHC(CH2)O* + H*", "rev-vdW-DF2": [-0.22, 0.56, 7.7, 8.5, 9.0], "r²SCAN+rVV10": [-0.31, 0.52, 8.1, 8.8, 9.3], "optB88-vdW": [-0.15, 0.68, 6.4, 7.4, 8.2], "RPBE": [0.04, 0.82, 4.9, 6.2, 7.1], "bonds_at_the_saddle": "C–H 1.45 Å", "log10_prefactor": 13.4}]}, "the_precursor_alone": {"about": "One dose and purge of the precursor on the clean face at 400 °C, in rev-vdW-DF2's simulation.", "gases_given_off_less_taken_up_per_nm2": {"H2(g)": 9.9, "CO(g)": 5.7, "Rh(acac)3(g)": -0.94}, "left_on_each_nm2": {"C*": 4.1, "C2*": 2.2}, "one_of_its_routes": "Rh(acac)3(g) → Rh(s) + 6 CO(g) + 21/2 H2(g) + 9 C*", "steps": [{"step": "Rh(acac)3(g) → Rh(acac)3*", "values": "as above"}, {"step": "Rh(acac)3* → Rh(CH3C(O)CHC(CH2)O)(acac)2* + H*", "values": "as above"}, {"step": "Rh(CH3C(O)CHC(CH2)O)(acac)2* → Rh(acac)2* + CH3C(O)CHC(CH2)O*", "values": "as above"}, {"step": "Rh(acac)2* → Rh(acac)* + acac*", "values": "as above"}, {"step": "Rh(acac)* → Rh(CH3C(O)CHC(CH2)O)* + H*", "values": "as above"}, {"step": "Rh(CH3C(O)CHC(CH2)O)* → Rh* + CH3C(O)CHC(CH2)O*", "values": "as above"}, {"step": "acac* → CH3C(O)CHC(CH2)O* + H*", "values": "as above"}, {"step": "CH3C(O)CHC(CH2)O* → CH2C(O)CHC(CH2)O* + H*", "times": "3", "values": "as above"}, {"step": "CH2C(O)CHC(CH2)O* → CH2C(O)CHC(CH)O* + H*", "times": "3", "values": "as above"}, {"step": "CH2C(O)CHC(CH)O* → CH2C(O)CHC(C)O* + H*", "times": "3", "values": "as above"}, {"step": "CH2C(O)CHC(C)O* → CHC(O)CHC(C)O* + H*", "times": "3", "values": "as above"}, {"step": "CHC(O)CHC(C)O* → CC(O)CHC(C)O* + H*", "times": "3", "values": "as above"}, {"step": "CC(O)CHC(C)O* → CHC(C)O* + CCO*", "times": "3", "values": "as above"}, {"step": "CHC(C)O* → CCO* + CH*", "times": "3", "values": "as above"}, {"step": "CCO* → CO* + C*", "times": "6", "values": "as above"}, {"step": "CO* → CO(g)", "times": "6", "rev-vdW-DF2": [2.17, 2.17, -6.7, -2.8, -0.1], "r²SCAN+rVV10": [2.37, 2.37, -8.8, -4.5, -1.6], "optB88-vdW": [2.11, 2.11, -6.1, -2.3, 0.3], "RPBE": [1.76, 1.76, -2.3, 0.9, 3.0], "log10_prefactor": 16.3}, {"step": "CH* → C* + H*", "times": "3", "values": "as above"}, {"step": "2 H* → H2*, with no saddle by assumption", "times": "21/2", "note": "Many starts of H2* fell apart as they relaxed on the learned potential PET-MAD, so the simulation lets it split and rejoin with no saddle, beside any path that has one. DFT didn't test that.", "reaction_energy_eV": {"rev-vdW-DF2": 0.54, "r²SCAN+rVV10": 0.6, "optB88-vdW": 0.52, "RPBE": 0.48}}, {"step": "H2* → H2(g)", "times": "21/2", "rev-vdW-DF2": [0.59, 0.59, 8.3, 9.3, 10.0], "r²SCAN+rVV10": [0.75, 0.75, 6.5, 7.8, 8.7], "optB88-vdW": [0.52, 0.52, 9.0, 9.8, 10.4], "RPBE": [0.38, 0.38, 10.5, 11.1, 11.5], "log10_prefactor": 14.4}, {"step": "Rh* → Rh(s)", "values": "as above"}]}, "by_thermodynamics": {"about": "Each reactant's most favourable overall reaction by itself or with the film, whatever its rate, among the calculated solids and this network's gases, by rev-vdW-DF2's free energy at 300 °C.", "Rh(acac)3": {"reaction": "Rh(acac)3(g) → Rh(s) + 27/4 C(s) + 3 CO2(g) + 21/4 CH4(g)", "electronic energy, and free energy at 200, 300 and 400 °C with each gas at 1 bar, in eV": {"rev-vdW-DF2": [-4.12, -9.22, -10.18, -11.11], "r²SCAN+rVV10": [-3.84, -8.94, -9.89, -10.83], "optB88-vdW": [-4.01, -9.11, -10.07, -11.0], "RPBE": [-4.95, -10.05, -11.01, -11.94]}, "agreement": "The functionals agree on the sign at 300 °C, where they differ by up to 1.12 eV, or 11% of its mean size."}, "Si2H6": {"reaction": "4 Rh(s) + Si2H6(g) → 2 Rh2Si(s) + 3 H2(g)", "electronic energy, and free energy at 200, 300 and 400 °C with each gas at 1 bar, in eV": {"rev-vdW-DF2": [-4.72, -5.75, -5.93, -6.13], "r²SCAN+rVV10": [-5.0, -6.02, -6.21, -6.4], "optB88-vdW": [-4.33, -5.35, -5.54, -5.74], "RPBE": [-4.35, -5.38, -5.56, -5.76]}, "agreement": "The functionals agree on the sign at 300 °C, where they differ by up to 0.67 eV, or 12% of its mean size."}}, "decomposition_in_the_gas": {"method": "Single points in Gaussian bases in our DFT code, on PBE0-D3(BJ) structures, for the single steps that a search with the learned potential OrbMol-v2 found likeliest. Saddles have transition-state theory's rates, and bonds that break without one a ceiling, from rejoining at every collision. The rates are for 10 Pa of the vapour in 100 Pa of N2, and are forward ones alone, so less is lost where the products rejoin. Surfaces, chains and routes of several steps aren't counted, and can be far faster. Against 5 measured rates of silanes' and aluminium alkyls' eliminations at high pressure, the rates were off by a mean factor of 18.1 in ωB97M-V, 19.8 in PBE0-D3(BJ) and 86.0 in r²SCAN-D4. As free-energy barriers, in ωB97M-V, 8 differences between them of over 0.2 eV (0.68 on average) were 29% off, and 100% had the right sign. So ωB97M-V missed our pass mark (tenfold, with differences under 50% off and 85% right in sign). No transition metal's rate was checked, nor the slowing at low pressure. These rates aren't in the simulation.", "Rh(acac)3": {"fastest_at_400_°C": "Rh(acac)3 → Rh(acac)2 + acac", "log10 of a ceiling on the calculated channels' forward rate per second at 200, 300 and 400 °C": {"ωB97M-V": [-8.3, -3.0, 0.8], "PBE0-D3(BJ)": [-8.3, -2.9, 0.8], "r²SCAN-D4": [-11.1, -5.8, -1.7], "ωB97M(2)": [-11.8, -5.9, -1.7]}}, "Si2H6": {"fastest_at_400_°C": "Si2H6 → SiH4 + SiH2", "doubts": ["Some of these results are doubtful; see the notes after them."], "log10 of the calculated channels' forward rate per second at 200, 300 and 400 °C": {"ωB97M-V": [-7.6, -3.8, -1.2], "PBE0-D3(BJ)": [-9.8, -5.4, -2.5], "r²SCAN-D4": [-9.9, -5.5, -2.6], "ωB97M(2)": [-8.0, -4.1, -1.5], "CCSD(T)": [-8.0, -4.1, -1.5]}, "notes_on_the_results": {"doubts": ["This molecule is one of the check's. At 327 °C and high pressure, ωB97M-V's rate for single molecules is 25 times too fast."]}}}}, "simulated_growth": {"about": "Simulated every 25 °C. Growth is the metal's atoms a nm² in the last cycle, and counts from 0.15. It's unlimited, as in chemical vapour deposition, if it's over 30 or if a dose of the precursor by itself still deposits over a quarter as much after 200 to 1,900 s of it, on the shared steps, which lack any traps or routes that this cycle's add. That deposit may then still be changing, by tenfold or more. What one reactant deposits otherwise is named at about that share, and etching is a net loss of the metal. Such rates assume an endless supply of gas. Self-limited growth needn't be saturated, since the cycle may clear the residues that stop a reactant by itself. A window is where growth is self-limited, the metal's share of the deposit is within 9 at.% of the film's, the precursor doesn't go on depositing with its residues, and no foreign solid is named. One is named only if it's favoured at the end of every dose (in unlimited growth, of the precursor's), among the elements and the incomplete set of compounds, nearly all binary, that were calculated. The face also has to hold over one atom a nm² of each of its foreign elements, even if only in whole ligands, so a solid may be favoured within a window too. Of several, the one that gains most for each of its atoms is named, though another may be more stable. All four functionals put every checked deposition from a halide, a carbonyl or RuO4 too far uphill, by about half of its enthalpy's mean size, so a lack of growth, or etching, may be false even where they agree.", "doubt": "In the model all sites are alike, and each fragment and top has the best place that was found, so on this face every site can act as the step's edge, and the terraces have no paths of their own. The precursor's carbon has no sink in the model's main runs, so any that stays shuts the face, and limits the growth by assumption. A lack of deposition by the precursor alone, or a window's upper end, is therefore no sign that it's stable. In the other limit, if its carbon can also become graphite with no barrier, which may be too easy, the precursor alone first goes on depositing at 200 °C in rev-vdW-DF2. Only bare C atoms and chains become graphite, so any other fragments can jam the face, and delay that by over 100 K. Near or below the simulated amounts of C* and Si*, DFT's layers rebuild the face or react, so their saturation is unsure, and a real face may go on reacting.", "rev-vdW-DF2": {"outcomes": {"50 to 250 °C": "no growth of Rh, with solid RhSi favoured", "275 to 300 °C": "no growth of Rh, with solid Rh3Si4 favoured", "325 to 350 °C": "no growth of Rh, with solid RhSi favoured", "375 to 575 °C": "no growth of Rh, with solid Rh3Si4 favoured", "600 to 650 °C": "no growth of Rh, with solid Si favoured"}, "°C": [100, 150, 200, 250, 300, 350, 400], "Rh in a cycle": [0, 0, 0, 0, 0, 0, 0], "Rh from the precursor alone, with no sink for its carbon": [0, 0, 0, 0, 0, 0, 0], "Rh from the precursor alone, if its residues can form solids, and its carbon graphite, with no barrier": [0, 0.0054, 0.21, 2.3, 20, 140, 690], "C left in broken ligands by its first dose": [12, 12, 9.3, 9.0, 9.2, 8.9, 8.5], "at_400_°C_where_the_cycles_give_no_growth": {"left_on_each_nm2": {"Si*": 24, "C*": 4.3, "C2*": 2.3}, "most_limiting_step": "The face is still slowly filling with C, of which the doses remove less than they bring."}}, "r²SCAN+rVV10": {"outcomes": {"50 to 75 °C": "no growth of Rh, with solid Rh3Si4 favoured", "100 °C": "no growth of Rh, with solid RhSi favoured", "125 to 475 °C": "no growth of Rh, with solid Rh3Si4 favoured", "500 to 650 °C": "no growth of Rh, with solid Si favoured"}, "°C": [100, 150, 200, 250, 300, 350, 400], "Rh in a cycle": [0, 0, 0, 0, 0, 0, 0], "Rh from the precursor alone, with no sink for its carbon": [0, 0, 0, 0, 0, 0, 0], "Rh from the precursor alone, if its residues can form solids, and its carbon graphite, with no barrier": [0, 0, 0.02, 0.38, 6.3, 69, 460], "C left in broken ligands by its first dose": [13, 13, 11, 9.3, 9.4, 9.5, 9.5], "at_400_°C_where_the_cycles_give_no_growth": {"left_on_each_nm2": {"Si*": 24, "C*": 6.2, "C2*": 1.9}, "most_limiting_step": "The face is still slowly filling with C, of which the doses remove less than they bring."}}, "optB88-vdW": {"outcomes": {"50 to 450 °C": "no growth of Rh, with solid RhSi favoured", "475 to 650 °C": "no growth of Rh, with solid Si favoured"}, "°C": [100, 150, 200, 250, 300, 350, 400], "Rh in a cycle": [0, 0, 0, 0, 0, 0, 0], "Rh from the precursor alone, with no sink for its carbon": [0, 0, 0, 0, 0, 0, 0], "Rh from the precursor alone, if its residues can form solids, and its carbon graphite, with no barrier": [0, 0.016, 0.3, 3.2, 31, 210, 1100], "C left in broken ligands by its first dose": [13, 12, 9.1, 9.0, 9.1, 8.8, 8.3], "at_400_°C_where_the_cycles_give_no_growth": {"left_on_each_nm2": {"Si*": 24, "C*": 3.9, "C2*": 2.3}, "most_limiting_step": "The face is still slowly filling with C, of which the doses remove less than they bring."}}, "RPBE": {"outcomes": {"50 to 650 °C": "no growth of Rh, with solid RhSi favoured"}, "°C": [100, 150, 200, 250, 300, 350, 400], "Rh in a cycle": [0, 0, 0, 0, 0, 0, 0], "Rh from the precursor alone, with no sink for its carbon": [0, 0, 0, 0, 0, 0, 0], "Rh from the precursor alone, if its residues can form solids, and its carbon graphite, with no barrier": [0, 0, 0, 0, 0, 0, 0], "C left in broken ligands by its first dose": [0, 0, 0, 0, 0, 0, 0], "at_400_°C_where_the_cycles_give_no_growth": {"left_on_each_nm2": {"Si*": 24, "Rh*": 0.079}}}, "rev-vdW-DF2, if every adsorbate crowds every other": {"50 to 150 °C": "no growth of Rh, with solid C favoured", "175 to 650 °C": "no growth of Rh, with solid RhSi favoured"}}, "one_simulated_cycle": {"about": "Cycle 100 of rev-vdW-DF2's simulation at 400 °C, on each nm². Only the largest amounts are given.", "doses": [{"dose": "Rh(acac)3", "gases_given_off_less_taken_up": {}, "left_after_its_purge": {"Si*": 24, "C*": 4.3, "C2*": 2.3}}, {"dose": "Si2H6", "gases_given_off_less_taken_up": {}, "left_after_its_purge": {"Si*": 24, "C*": 4.3, "C2*": 2.3}}]}, "simulated_window_up_to_400_°C": {"rev-vdW-DF2": "none", "r²SCAN+rVV10": "none", "optB88-vdW": "none", "RPBE": "none", "agreement": "No functional has one.", "rev-vdW-DF2, if every adsorbate crowds every other": "none"}}